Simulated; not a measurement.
{"property": "binding of a point defect to a dislocation", "host": "InP", "host_structure": "zinc-blende", "dislocation": "90° Shockley partial", "burgers_vector": "1/6⟨112⟩, 2.41 Å long", "line": "⟨110⟩", "glide_plane": "{111}", "core": "In core", "form": "glide set, with the double-period reconstruction", "defect": "Cd in place of In", "series": ["Substitutes for In, and its vacancy, at the 90° Shockley partial (In core; double period) in InP, by defect", "Cd in place of In at the dislocations of InP, by dislocation"], "definition": "The defect's energy in the perfect crystal less that at its best place found at the core, each over the same cell without it, so that a positive value means attraction. The defect is defined by the atoms added and removed, and may take any shape. The main value has the Fermi level 64% of the way up each method's own gap, which is about as near to the middle as the clean cores stay neutral in HSE06, and on each side the charge that HSE06 makes stable there, among those found. The cores' own bands keep their filling.", "cell": "A periodic cell of 576 atoms, 16.7 Å long along the line, has two straight dislocations of opposite sign, joined by a ribbon of intrinsic stacking fault. Each lies 20 Å from the nearest other, and the cell was strained to cancel its mean stress, except along the line. The two cores are chemically unlike, and can carry opposite charges, which shifts each one's electrostatic potential. One dislocation takes the defect.", "method": "Plane-wave PAW DFT in our DFT code, at 0 K, with no vibrations or spin–orbit coupling. Every run has a cutoff of 330 eV (the middle of its fade, and below the program's default for many elements) and Gaussian smearing of 0.01 eV. r²SCAN relaxed the structures, at its own lattice. The values in HSE06 and a dielectric-dependent r²SCAN hybrid (10.3% exact exchange, which is 1/ε∞ in r²SCAN) are single points on those. Each supercell's energy follows our DFT code's search for lower electronic states, magnetic ones included. The reference is a perfect supercell of 576 atoms with the same length along the line. Forces are under 0.02 eV/Å, at the k-point (¼, ¼, ¼). Charged cells have Kumagai and Oba's correction, with r²SCAN's static permittivity (a mean of 12.7), and the two cells are aligned by the potential at the atoms farthest from the cores. A charge counts only where our own test finds its carriers bound to the defect, and not spread through the cell or along a core. A carrier that only a hybrid's own relaxation would trap is missed.", "search": "At the core the learned potential PET-MAD made 64 relaxations, from unlike sites and from random leaps. At each charge of the main search another learned potential relaxed 43 starts. DFT relaxed 29 structures: the lowest of those and some sites picked for their strain or bonding, and at other charges its own lowest and some with a bond opened. The perfect crystal was searched likewise, with 4 in DFT.", "known_errors": "This kind of calculation missed its small check against measurements. In Si, r²SCAN binds neutral O 44% and neutral B 90% more strongly than measured, and neutral Au 53% more weakly, though measurements average over sites. A weaker check of sites, mostly against images of nitride alloys, passed with 9 of 10: in eight cases in GaN, AlN and diamond (four from one experiment) r²SCAN puts the solute on the observed side of the core, as its size alone would, and in GaN it picks the dislocation that gathers more Al, but not the one that gathers more Mg. Binding energies in other hosts, and the charge levels, are unchecked. In 15 repeats, a cell with 1.8 times the atoms changed r²SCAN's binding by 0.025 eV (3%) on average, and by up to 0.08 eV (20%) for a charged dopant in GaAs. In 5, a longer line changed it by 0.016 eV (1%) on average. In 29 random cases, two searches from different seeds, one twice as wide and neither with exchanges of atoms, gave main values within 0.05 eV in 25. For a vacancy and an interstitial in SiC they differed by 0.6 and 0.7 eV (19 and 66%). In 6 cases the energy at some charge differed by over 0.1 eV, so the other charges and the levels are less sure. On 67 bindings in 14 semiconductors, r²SCAN in VASP differed by 0.024 eV (2%) on average, and at most by 0.18 eV (43%), for Cu in InP. That leaves out five in which VASP ended in another spin state, and those in which it gave no value. In 58 tests of r²SCAN, PBEsol and RPBE on small cells, these settings gave forces within 0.5% of those at 600 eV with the default cores.", "doubts": ["A charged defect's binding here includes the electrostatic potential of a charged line, which depends on the distance to the other core, and in a real crystal on its screening."], "charge": {"at_the_core": 1, "in_the_perfect_crystal": -1}, "binding_energy_eV": {"r²SCAN": 0.52, "HSE06": 0.69, "dielectric-dependent r²SCAN hybrid": 0.48}, "agreement": "All find attraction. They span 0.21 eV, or 37% of their mean size.", "by_charge": {"+3": {"r²SCAN at the core": "3 P at 2.48–2.53 Å, 0.0 μB, but not stable while the clean core is neutral, so the core itself may hold these carriers", "r²SCAN in the perfect crystal": "not calculated"}, "+2": {"r²SCAN at the core": "3 P at 2.50–2.51 Å, 1.0 μB, but not stable while the clean core is neutral, so the core itself may hold these carriers", "r²SCAN in the perfect crystal": "not calculated"}, "+1": {"r²SCAN at the core": "3 P at 2.48–2.50 Å, 0.0 μB", "r²SCAN in the perfect crystal": "leaves holes in a band"}, "0": {"r²SCAN at the core": "4 P at 2.59–2.62 Å, 1.0 μB, and metastable, as freeing carriers to a band gains 0.07 eV", "r²SCAN in the perfect crystal": "leaves holes in a band"}, "−1": {"r²SCAN at the core": "4 P at 2.60–2.63 Å, 0.0 μB", "r²SCAN in the perfect crystal": "4 P at 2.56 Å, 0.0 μB", "binding_eV": {"r²SCAN": 0.0, "HSE06": 0.01}}}, "charge_levels": {"about": "Transitions between the charges that count, in eV above the perfect crystal's valence edge, so with no shallow, hydrogen-like ones. HSE06 has only the charges that r²SCAN makes stable in or near its gap, at the core or in the crystal. The core's are given only within the window in which the clean core stays neutral, as judged by the clean array's bands and by opening a bond to trap two carriers.", "r²SCAN": {"crystal's_gap": 1.03, "in_the_perfect_crystal": "none found", "window": [0.54, 1.03], "at_the_core": {"+1/−1": 0.92}, "binding_eV_with_the_Fermi_level_at_the_window's_ends": [0.76, 0.0]}, "HSE06": {"crystal's_gap": 1.36, "in_the_perfect_crystal": "none found", "window": [0.82, 1.35], "at_the_core": {"+1/−1": 1.21}, "binding_eV_with_the_Fermi_level_at_the_window's_ends": [0.79, 0.01]}}, "by_place": {"about": "r²SCAN's binding at each unlike place that it relaxed, with the charge −1 there and in the perfect crystal. It leaves out 5 where the defect didn't hold that charge or the other dislocation changed, which may be lower.", "columns": ["x from the core's middle (Å)", "y", "the clean site's volume (% over the crystal's)", "nearest atoms", "binding (eV)"], "rows": [[-0.4, -2.5, 6.3, "4 P at 2.60–2.63 Å", 0.0], [9.4, -9.4, 0.0, "4 P at 2.55–2.56 Å", 0.0, "between the dislocations"], [-0.1, -2.5, 5.4, "4 P at 2.58–2.67 Å", -0.04], [-1.5, 4.3, -4.2, "4 P at 2.54–2.57 Å", -0.39]]}, "structures_in_r²SCAN": {"about": "Of the main states. Atoms are given in Å from the guest, with z along the line, and at the core y normal to {111}. The crystal's nearest neighbours are 2.56 Å apart. A Löwdin charge depends on its basis, and suits only a comparison of the two places.", "clean_core": {"period_ang": 8.35, "in_8.35_ang_of_line": {"rings_of_3_4_5_or_7_atoms": {"5": 4, "7": 8}, "atoms_without_their_four_usual_neighbours": {"In bonded to 1 In and 3 P": 4}}, "shortest_and_longest_bonds_ang": {"In–P": [2.5, 2.69], "In–In": [2.79, 2.79]}, "least_and_greatest_bond_angle_deg": [94, 139]}, "at_the_core": {"ang_from_the_core's_middle": 3.5, "side": "the extra half-plane's (compressed)", "clean_site's_Voronoi_volume_percent_over_the_crystal's": 8.8, "clean_site's_neighbours": {"In": 1, "P": 3}, "electron's_potential_energy_at_the_clean_site_over_the_far_atoms'_eV": 0.67, "nearest_atoms": "3 P at 2.48–2.50 Å", "ang_off_its_site": 0.53, "host_atoms_that_moved_over_0.3_bonds": 0, "Lowdin_charge_e": 1.24, "moment_added_to_the_cell_muB": 0.0, "charge_correction_eV": 0.05, "atoms": ["Cd 0.00 0.00 0.00", "P -0.13 2.47 -0.01", "P 0.73 -1.13 -2.08", "P 0.70 -1.13 2.11", "In 3.14 -0.27 2.10", "In 3.16 -0.27 -2.10", "In 2.29 3.21 0.00", "In -3.46 -0.02 1.96", "In -1.21 3.23 -2.16", "In -1.22 3.27 2.11", "In 0.25 -3.64 -2.07", "In 0.24 -3.64 2.08", "In -0.27 -0.27 -4.21", "In -0.29 -0.23 4.24", "P -4.18 -1.03 -0.22", "P 4.30 -1.13 0.01"]}, "in_the_perfect_crystal": {"nearest_atoms": "4 P at 2.56 Å", "ang_off_its_site": 0.0, "host_atoms_that_moved_over_0.3_bonds": 0, "Lowdin_charge_e": 1.3, "moment_added_to_the_cell_muB": 0.0, "charge_correction_eV": 0.06, "atoms": ["Cd 0.00 0.00 0.00", "P 1.21 -0.85 -2.09", "P 1.21 -0.85 2.09", "P -2.41 -0.85 0.00", "P 0.00 2.56 0.00", "In 0.02 -0.01 4.16", "In 0.02 -0.01 -4.16", "In -2.42 -3.38 0.00", "In -3.61 -0.01 2.06", "In -3.61 -0.01 -2.06", "In 1.21 -3.38 -2.10", "In -1.19 3.41 2.06", "In 1.21 -3.38 2.10", "In -1.19 3.41 -2.06", "In 2.38 3.41 0.00", "In 3.59 -0.02 -2.10", "In 3.59 -0.02 2.10"]}}, "run_times": ["r²SCAN relaxation of the host alone in the dipole's cell, with a search for lower electronic states, in our DFT code (576 atoms): 53 s on one H100.", "a search of a defect's sites and shapes, with the learned potential PET-MAD, 2 runs (576 atoms): 158 to 189 s each on 16 vCPUs (AMD EPYC).", "r²SCAN relaxation of the defect in the dipole's cell, with a search for lower electronic states, in our DFT code, 29 runs (576 atoms): 49 to 362 s each on one H100.", "relaxations with a learned potential, and not DFT, 8 runs (576 atoms): 3 to 10 s each on one shared H100.", "r²SCAN relaxation of the host after the guest has left, in the dipole's cell, with a search for lower electronic states, in our DFT code (576 atoms): 64 s on one H100.", "HSE06 single point of the defect in the dipole's cell, with a search for lower electronic states, in our DFT code, 3 runs (576 atoms): 124 s each on one H100.", "HSE06 single point of the host alone in the dipole's cell, with a search for lower electronic states, in our DFT code (576 atoms): 114 s on one H100.", "r²SCAN relaxation of carriers that the clean core traps, in the dipole's cell, with a search for lower electronic states, in our DFT code (576 atoms): 54 s on one H100.", "HSE06 single point of carriers that the clean core traps, in the dipole's cell, with a search for lower electronic states, in our DFT code (576 atoms): 113 s on one H200.", "r²SCAN relaxation of carriers that the clean core traps, in the dipole's cell, with a search for lower electronic states, in our DFT code (576 atoms): 85 s on one H200.", "dielectric-dependent r²SCAN hybrid single point of the defect in the dipole's cell, with a search for lower electronic states, in our DFT code (576 atoms): 157 s on one H100.", "dielectric-dependent r²SCAN hybrid single point of the host alone in the dipole's cell, with a search for lower electronic states, in our DFT code (576 atoms): 139 s on one H200.", "r²SCAN relaxation of the host alone in the perfect supercell, with a search for lower electronic states, in our DFT code (576 atoms): 46 s on one H100.", "r²SCAN relaxation of the defect in the perfect supercell, with a search for lower electronic states, in our DFT code, 4 runs (576 atoms): 50 to 115 s each on one H100.", "HSE06 single point of the defect in the perfect supercell, with a search for lower electronic states, in our DFT code (576 atoms): 125 s on one H100.", "HSE06 single point of the host alone in the perfect supercell, with a search for lower electronic states, in our DFT code (576 atoms): 111 s on one H200.", "dielectric-dependent r²SCAN hybrid single point of the defect in the perfect supercell, with a search for lower electronic states, in our DFT code (576 atoms): 166 s on one H100.", "dielectric-dependent r²SCAN hybrid single point of the host alone in the perfect supercell, with a search for lower electronic states, in our DFT code (576 atoms): 148 s on one H200."]}